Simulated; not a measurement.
{"property": "XPS core-level shifts at a defect", "host": "diamond", "formula": "C", "space_group": "Fd-3m", "defect": "Ti on a site of C", "symbol": "Ti_C(0)", "charge": 0, "series": ["Core-level shifts of the host's atoms around a guest on a site of C in diamond"], "method": "Every value is calculated by DFT, and not measured, in the plane-wave PAW program VASP 6.6.1. The cell has 216 sites, on a lattice from r²SCAN in our DFT code, with one mean-value k-point, a cutoff of 410 eV and the PAW files C and Ti_sv. The start is the lowest state of this charge in an earlier search of many sites, shapes and spins, in r²SCAN and HSE06. Its relaxation is in the meta-GGA r²SCAN, as a closed shell. That state's bonds, charges and core levels are used to choose at most three atoms, within 5.5 Å of the defect. On that structure, r²SCAN, the screened hybrid HSE06 and the GGA PBEsol give each one's binding energy as the difference of two total energies (ΔSCF), without and with a whole core hole. Its electron leaves the cell, the valence electrons relax, and the atoms and the other core electrons are held. The hole has no spin, and there is no spin–orbit coupling. Such an energy holds a constant of the PAW file, so only its shift is given, from a reference in the same supercell. Our own code aligns each cell with the perfect one by its far atoms' core levels, and takes out the potential of a charged defect's images, as Kumagai and Oba's point charges (Phys. Rev. B 89, 195205) in the crystal's calculated static permittivity. The warm-ups start from neutral atoms' density, which in a charged cell draws a harmless warning from VASP's mixer (BRMIX).", "definitions": "A positive shift is to a higher binding energy. It's that between two peaks of one sample, with one Fermi level, in the limit of few defects. A defect that moves the Fermi level also moves all the peaks together, which isn't counted. A charged defect's own potential is counted, with no screening by free carriers or by a nearby defect of the other sign. The initial-state part is from the Kohn–Sham core level in the ground state, and the screening part is the rest, which is negative where the electrons screen the hole better than at the reference. The final state is the one that an SCF with a closed shell reached, and there are no satellites, widths or intensities. Few atoms lie beside a dilute defect, so a shift doesn't show that its peak could be seen. A small v is a vacancy.", "lab_check": "This method missed its lab check, whose mark was a mean miss of 25%. On 36 shifts of a host's atom with one or two known bonds changed, r²SCAN's mean miss was 0.63 eV, or 56% of the measured shifts' mean size (59% in HSE06 and 52% in PBEsol). Of the 34 that were measured at 0.3 eV or more, it gave 33 the right sign and 1 almost no shift, but it gave the smaller shift of Si–H in silicon the wrong sign. All are lines of O, C, Si, Ge or As, so no metal's line was checked, and none was measured at a lone defect in a bulk crystal. They are of the same bond at a surface, at an interface or in a film, where its strain, screening and charge differ. Our shift was too large in 13 of the 14 where our defect was charged (mostly O–H), and too small in 15 of the 22 where it was neutral. On 6 shifts between two forms of a guest, mostly in heavily doped or implanted samples, r²SCAN's mean miss was 2.55 eV (89%), with every sign right. Most of that miss is from two shifts in SiO₂ between forms of opposite charge, which it made about 2.5 times too large.", "known_error": "In our tests in r²SCAN, a cell about twice as large moved 35 shifts at 16 charged defects by a mean 0.02 eV (1.5% of their mean size) and at most 0.08, and 12 shifts at 6 neutral ones by a mean 0.04 eV (6%) and at most 0.15, at a deep defect in silicon. A cutoff of 600 eV with harder PAW files for the light elements moved 20 shifts by a mean 0.01 eV (0.7%). Like atoms' core levels in the perfect cells differ by up to 0.04 eV, and mostly by under 0.01, so a shift of under 0.1 eV means little. Searching 47 defects again, with three times the random moves, found a state that was over 0.1 eV lower at 5 of their 154 stable charges (3%), all in oxides.", "notes": ["A list of an atom's neighbours stops at twelve or fourteen, and may skip mere contacts, so more atoms can lie within its range of lengths.", "Ti's own line isn't given, as this defect is the reference for Ti's other forms in this crystal.", "With one k-point, atoms that should be alike beside a deep defect in silicon can differ in their places and shifts, and the most shifted of them is the one given. This host has shown the same error."], "lines": [{"line": "C 1s", "atom": "C5", "which": "the C whose bonds the defect changes most, or one of several such, which is on or near a site of its own, 2.1 Å from the nearest part of the defect", "neighbours_in_r²SCAN": "3 C at 1.53 Å and 1 Ti at 2.06 Å", "against": "the line of C in the perfect crystal", "shift_eV": {"r²SCAN": -2.02, "HSE06": -2.04, "PBEsol": -1.92}, "agreement_between_methods": "The three methods agree on the sign. They span 0.12 eV, or 6% of their mean size.", "parts_in_r²SCAN_eV": {"initial_state": -1.8, "screening": -0.22}, "alignment_and_images_included_in_r²SCAN_eV": 0.09, "reference_sites_in_r²SCAN": [{"neighbours": "4 C at 1.54 Å"}]}, {"line": "C 1s", "atom": "C11", "which": "of the C at and around the defect, the one with the largest positive initial-state shift, which is on or near a site of its own, 2.5 Å from the nearest part of the defect", "neighbours_in_r²SCAN": "4 C at 1.53 to 1.58 Å and 1 Ti at 2.54 Å", "against": "the line of C in the perfect crystal", "shift_eV": {"r²SCAN": 0.49, "HSE06": 0.53, "PBEsol": 0.49}, "agreement_between_methods": "The three methods agree on the sign. They span 0.04 eV, or 8% of their mean size.", "parts_in_r²SCAN_eV": {"initial_state": 0.62, "screening": -0.13}, "alignment_and_images_included_in_r²SCAN_eV": 0.09, "reference_sites_in_r²SCAN": [{"neighbours": "4 C at 1.54 Å"}]}], "structure_in_r²SCAN": {"shape": "One Ti lies 0.49 Å from a 4-fold site of C, with 12 C at 1.80 to 2.65 Å.", "largest_force_eV_per_Å": 0.02, "triplet_above_the_closed_shell_at_this_structure_and_k_point_eV": 3.43, "nearest_and_most_shifted_atoms": {"columns": "atom, x, y and z (Å from the defect's middle), and initial-state shift (eV; C 1s) from its own site in the perfect crystal, or for one of the defect's own atoms from its reference", "rows": ["Ti1 0.000 0.000 0.000 –", "C2 1.434 0.764 0.765 -1.72", "C3 -0.764 -1.435 0.764 -1.72", "C4 -0.765 0.765 -1.435 -1.72", "C5 1.192 -1.192 -1.192 -1.80", "C6 0.337 1.535 1.535 +0.57", "C7 -1.535 -0.337 1.535 +0.57", "C8 -1.535 1.535 -0.337 +0.57", "C9 -0.590 2.396 0.590 +0.62", "C10 -0.590 0.590 2.397 +0.62", "C11 -2.397 0.590 0.590 +0.62", "C12 2.130 1.547 -0.270 -0.03", "C13 0.270 1.547 -2.130 -0.03", "C14 2.130 -0.270 1.547 -0.03", "C15 0.270 -2.130 1.547 -0.03", "C16 -1.547 -0.270 -2.130 -0.03"]}, "primitive_cell_Å": ["0.0000 1.7799 -1.7799", "-1.7799 -1.7799 0.0000", "0.0000 1.7799 1.7799"], "supercell_matrix": [[-3, 0, 3], [-3, 0, -3], [-3, -6, -3]], "nearest_image_Å": 10.7}, "run_times": ["r²SCAN relaxation in VASP, with core levels and a triplet's single point (216 atoms): 396 s on 16 vCPUs (AMD EPYC).", "r²SCAN relaxation of the perfect cell in VASP, with core levels and Bader charges (216 atoms): 156 s on 16 vCPUs (AMD EPYC).", "r²SCAN single point in VASP, and its Bader charges in critic2 (216 atoms): 141 s on 16 vCPUs (AMD EPYC).", "r²SCAN single points without a core hole and with each, in VASP, from a semilocal warm-up, 2 runs (216 atoms): 201 to 243 s each on 16 vCPUs (AMD EPYC).", "HSE06 single point without a core hole, in VASP, from a semilocal warm-up, 2 runs (216 atoms): 385 to 553 s each on 16 vCPUs (AMD EPYC).", "HSE06 single point with a core hole, in VASP, from a semilocal warm-up, 3 runs (216 atoms): 319 to 460 s each on 16 vCPUs (AMD EPYC).", "PBEsol single points without a core hole and with each, in VASP, from a semilocal warm-up, 2 runs (216 atoms): 156 to 204 s each on 16 vCPUs (AMD EPYC, Intel Xeon).", "PBEsol single point without a core hole, in VASP, from a semilocal warm-up (216 atoms): 80 s on 16 vCPUs (AMD EPYC)."]}